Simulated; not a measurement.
{"formula": "Sr2SF2", "space_group": "P-3m1", "property": "relaxed structure and formation energy", "method": {"name": "r²SCAN", "program": "dft", "known_error": "On oxides and halides in our tests, it missed measured formation enthalpies by 0.07 eV per atom and volumes by 1% on average. Its competing phases and elements may have used any of our builds. Put on one zero, their energies agreed within 0.13 meV per atom in nine of ten, but about one magnetic run in fifty ended in another state."}, "notes": ["A learned potential took the relaxation's first steps, and DFT finished it. No distortion of lower symmetry was looked for, except any that an order of spins or orbitals brings, so the crystal may be unstable against one.", "The hull is built from a list of measured and predicted phases of these elements, in the same method. Most of those were relaxed by a learned potential and then loosely by DFT, which in a few left the potential's cell as it was.", "The formation energy is relative to fcc Sr (ferromagnetic in r²SCAN, unlike the real metal; the moments lower that metal by about 8 meV per Sr atom), orthorhombic S₈ and F₂ molecules.", "Our list of phases has no other structure of this formula, so none was compared.", "The gap in r²SCAN is typically 20 to 30% too narrow, by our tests."], "structure": {"cell": {"a": 4.163, "c": 6.891}, "sites": [["Sr", "2d", "1/3", "2/3", 0.2573], ["S", "1a", 0, 0, 0], ["F", "2d", "1/3", "2/3", 0.6189]], "relaxed_in": "r²SCAN", "before_relaxation": {"source": "a calculated one, made by putting other elements into a structure from the Materials Project or the Crystallography Open Database and relaxing it with the learned potential PET-OMat", "space_group": "P-3m1", "cell": {"a": 4.2, "c": 6.93}, "sites": [["Sr", "2d", "1/3", "2/3", 0.2551], ["S", "1a", 0, 0, 0], ["F", "2d", "1/3", "2/3", 0.6196]]}}, "values": {"formation_energy_eV_per_atom": -3.503, "energy_above_hull_meV_per_atom": 27, "cohesive_energy_eV_per_atom": 5.16, "band_gap_eV": 3.91, "gap_is_direct": false, "least_direct_gap_eV": 3.93, "density_g_per_cm3": 3.94, "volume_Å3_per_atom": 20.68, "magnetic_order": "none", "dimensions_of_bonding": 3, "is_polar": false, "nearest_neighbours_Å": {"Sr–F": 2.49, "Sr–S": 2.99}, "neighbours": {"Sr": "4 F (1 at 2.49 and 3 at 2.55 Å) and 3 S at 2.99 Å", "S": "6 Sr at 2.99 Å", "F": "4 Sr (1 at 2.49 and 3 at 2.55 Å)"}, "lowest_mixture_of_other_formulas": [{"formula": "SrF2", "space_group": "Fm-3m", "share_of_atoms": 0.6, "formation_energy_eV_per_atom": -4.24, "structure_is_from": "the Materials Project"}, {"formula": "SrS", "space_group": "Fm-3m", "share_of_atoms": 0.4, "formation_energy_eV_per_atom": -2.464, "structure_is_from": "the Materials Project"}], "energy_above_that_mixture_meV_per_atom": 27}, "notes_on_the_results": {"notes": ["Through its 3 S and 4 F, Sr shares edges with 12 Sr, and corners with 3 Sr.", "No moments survive from a start with parallel spins.", "The band gap is indirect, from A to Γ. The least direct gap lies at Γ."]}, "run_times": {"relaxation_and_ground_state": ["r²SCAN single point, 2 runs (5 atoms): 4 s (144 k-points, spin-polarised) and 4 s (450 k-points) on 4 vCPUs.", "r²SCAN relaxation (5 atoms, 144 k-points, 5 steps): 18 s on 4 vCPUs (AMD EPYC 7R43).", "r²SCAN single point with band energies, 2 runs (5 atoms, 144 k-points): 3 s (bands at 8 k-points) and 4 s (bands at 82 k-points) on 4 vCPUs.", "Together these used 2.2 vCPU-minutes."]}}